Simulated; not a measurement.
{"formula": "RbCaFe4As4", "space_group": "P4/mmm", "property": "Bader charges", "method": {"name": "r²SCAN, with Bader's analysis of the density", "program": "our DFT code", "known_error": "In our tests on over 100 crystals, our DFT code's and VASP's mean charges of an element differed by 0.01 e in the median, and by about 0.3 e at most, in perchlorates, where our DFT code's match a calculation with all the electrons."}, "notes": ["Sites are numbered by element in the order of the structure's list, and are given only where an element's atoms differ by 0.05 e or more.", "A Bader charge is not an oxidation state: in a salt it's usually smaller, and in an alloy it also counts how the atoms share the space.", "Our own script averages the atoms' charges, and gives any maximum of the density on a bond between two like atoms of a non-metal or metalloid to those atoms.", "Electrons between the atoms, as in an electride, count as an atom's unless the density has a maximum there.", "The remaining notes are on the crystal's structure and ground state.", "r²SCAN puts the magnetic metals Cr, Fe and Co too low in energy beside many of their compounds, so one that has been made can seem unstable, most of all where that element is among its competing phases.", "In square sheets of Fe in tetrahedra, r²SCAN gives moments that are too large, and often a gap. Real crystals with such sheets are mostly metals, with smaller moments or, as in FeSe and LiFeAs, no magnetic order.", "r²SCAN can give a metal moments that are too large, or that the real one lacks, and can choose the wrong order."], "caution": "The crystal's structure or ground state is in some doubt; see the notes after the results.", "structure": {"cell": {"a": 3.911, "c": 13.468}, "sites": [["Rb", "1a", 0, 0, 0], ["Ca", "1d", 0.5, 0.5, 0.5], ["Fe", "4i", 0, 0.5, 0.272], ["As", "2g", 0, 0, 0.3804], ["As", "2h", 0.5, 0.5, 0.1669]], "relaxed_in": "r²SCAN", "starting_structure": "a calculated one from the Materials Project"}, "values": {"mean_charges_e": {"Rb": 0.78, "Ca": 1.47, "Fe": 0.52, "As": -1.08}, "charges_of_unlike_sites_e": {"As1": -1.22, "As2": -0.95}, "mean_basin_volumes_Å3": {"Rb": 26.6, "Ca": 14.4, "Fe": 13.1, "As": 28.1}}, "ground_state": {"method": "r²SCAN", "program": "our DFT code", "energy_above_hull_meV_per_atom": 25, "magnetic_order": "antiferromagnetic"}, "notes_on_the_results": {"notes": ["The remaining notes are on the crystal's structure and ground state.", "In its magnetic order, a distortion strains the crystal by up to 1.7%, which is averaged out in the structure that is given."]}, "run_times": {"this_property": ["Our DFT code, r²SCAN single point with Bader charges (20 atoms, 240 k-points, spin-polarised): 97 s on 16 vCPUs (AMD EPYC)."]}}